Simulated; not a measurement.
{"step": "CH2NCH* → CHNCH* + H*", "face": "CoSi₂(111)", "about": "Part of a network of reactions for the thermal atomic layer deposition of CoSi2 on itself. The slab was cut from the crystal at rev-vdW-DF2's lattice (a = 5.349 Å), and is 10.7 Å thick, with its lowest 50% of atoms held and Si outermost. In rev-vdW-DF2 it had the lowest surface energy of 18 endings of 9 low-index faces that aren't polar, each in its smallest cell, at chemical potentials midway between those of the film's equilibria with its two neighbouring solids. In rev-vdW-DF2's tests of this slab with Cl, CO and an adatom, a finer k-mesh than the energies' moved an energy of adsorption by up to 0.02 eV (1.6%), a wider cell (where the site was the same) by 0.01 eV (1.2%), and more held layers by 0.09 eV (7.5%), where the percentages are of those energies' mean size.", "method": "Plane-wave PAW DFT in our DFT code. rev-vdW-DF2 made the structures and vibrations, from starts that learned potentials proposed, and r²SCAN+rVV10, optB88-vdW and RPBE are single points on those structures. optB88-vdW is close kin to rev-vdW-DF2, so their agreement shows little, and RPBE has no dispersion, so it binds large fragments too weakly. A star marks what is adsorbed. Each fragment is alone in its cell on a clean face, where a film that grows is crowded and rough. Energies are electronic, with no zero-point energy unless they say so. The slab is Co36Si72, with its lowest 54 atoms held, in a cell of 1.12 nm² by 27.5 Å, with a dipole correction. Its k-mesh is 2×2 shifted for structures and 3×3 shifted for energies, which are extrapolated from a Gaussian smearing of 0.2 eV. Each energy had a search for lower electronic states. rev-vdW-DF2's also tested for a magnet, and the other methods have spin only where it found one. Wavenumbers are with the slab held still, so by the reduced mass the stretch of a bond to one of its atoms is too low, by up to about half where that atom is much the lighter. Reactants and products are each at their lowest found, and apart, from runs that aren't among those timed here. Atoms count as bonded within 1.22 times the sum of their covalent radii plus 0.1 Å, and hollows of different stacking aren't told apart.", "search": "The learned potential PET-MAD began 18 scans and 40 guesses with the bonds half made, and refined the lowest, which it also tried at 24 other places. Another learned potential climbed from 32 copies of the lowest tops. DFT tried 3 of the lowest paths, and a lower one may exist. Moves between sites and conformers are taken to be faster than the step. One calculator jumped between all these structures, which is the likely cause of any warning on its trajectory's energy.", "known_errors": ["Against 15 barriers of small molecules on Ru, Rh, Ir and NiAl, derived from measurements (three are those of functionals that match molecular beams, one of them RPBE), the mean absolute error was 0.41 eV (46% of the mean size) in rev-vdW-DF2, 0.50 (55%) in r²SCAN+rVV10, 0.35 (39%) in optB88-vdW and 0.16 (18%) in RPBE. On average rev-vdW-DF2 put the 7 from the gas 0.56 eV (77%) too low, the 5 splittings on the surface 0.29 eV (31%) too low and the 3 recombinations 0.28 eV (22%) too high. In rev-vdW-DF2, 29 differences between them of over 0.2 eV (0.87 on average) were 58% off, and 86% had the right sign. So rev-vdW-DF2 missed our pass mark (0.2 eV and 25%, with differences under 50% off and 85% right in sign). RPBE met it. Trends between faces are barely tested. No measured case had a halogen, a precursor or a large ligand, or was on Mo or a silicide.", "A random 162 steps were searched again on PET-MAD alone, about three times as hard and from another seed. In rev-vdW-DF2 its top was over 0.1 eV lower (about 14% of a typical barrier) in 24, and that much higher in 11. Only 10 of the lower ones were converged saddles that lead to the products, and those were at most 0.5 eV lower.", "As a test of the program alone, VASP made r²SCAN+rVV10 single points on the same structures for 1099 steps of smaller fragments without spin. Its barriers differed from our DFT code's by a mean 0.004 eV (0.6% of their mean size), and by at most 0.03."], "outcome": "The top is a saddle that was converged on DFT's forces, with a negative curvature along its mode. DFT relaxations from its two sides gave the structures before and after it. Those could stop at 0.05 eV/Å, so either may be a shelf and no true minimum.", "top_above_the_reactants_eV": {"rev-vdW-DF2": 0.5, "r²SCAN+rVV10": 0.52, "optB88-vdW": 0.54, "RPBE": 0.45, "range": "0.09 eV, 18% of their mean size (0.04 eV without RPBE)"}, "reaction_energy_eV": {"rev-vdW-DF2": 0.1, "r²SCAN+rVV10": 0.1, "optB88-vdW": 0.11, "RPBE": 0.03, "range": "0.08 eV, of values near zero (0.01 eV without RPBE)", "signs": "too near zero to tell"}, "rates": {"about": "By transition-state theory, at kT/h over the highest in free energy of the top and the two sides, with no tunnelling, diffusion or count of equivalent paths. Where two fragments meet, a constant is per site, and is to be multiplied by both coverages. The adsorbate's atoms vibrate harmonically on a rigid slab, with imaginary modes and those under 50 cm⁻¹ raised to that, which understates the entropy of what is loosely bound.", "°C": [200, 300, 400], "forward": {"rev-vdW-DF2_zero_point_change_to_the_top_eV": -0.16, "rev-vdW-DF2_prefactor_over_the_top_at_300_°C_per_s": "1.2e+13", "log10_rate_constant_per_s": {"rev-vdW-DF2": [9.3, 10.0, 10.6], "r²SCAN+rVV10": [9.2, 9.9, 10.4], "optB88-vdW": [8.9, 9.7, 10.3], "RPBE": [9.9, 10.5, 10.9], "range": [1.0, 0.8, 0.6], "range_without_RPBE": [0.4, 0.3, 0.3]}}, "backward": {"rev-vdW-DF2_zero_point_change_to_the_top_eV": -0.02, "rev-vdW-DF2_prefactor_over_the_top_at_300_°C_per_s": "7.2e+12", "log10_rate_constant_per_s": {"rev-vdW-DF2": [8.7, 9.5, 10.0], "r²SCAN+rVV10": [8.6, 9.4, 9.9], "optB88-vdW": [8.5, 9.3, 9.8], "RPBE": [8.5, 9.3, 9.9], "range": [0.2, 0.2, 0.2], "range_without_RPBE": [0.2, 0.2, 0.2]}}}, "in_rev-vdW-DF2": {"apart": {"CH2NCH*": "C to 1 Si (×2); N to 1 Co", "CHNCH*": "C to 1 Si; C to 1 Co and 1 Si", "H*": "H to 1 Co and 1 Si"}, "along_the_path": {"before": {"eV_against_the_top_on_the_structures_mesh": -0.14, "parting_C4–H5_Å": 1.2, "bonded": "C to 1 Si; C to 1 Co and 1 Si; H to 1 Co"}, "top": {"eV_against_the_top_on_the_structures_mesh": 0.0, "parting_C4–H5_Å": 1.64, "bonded": "C to 1 Si; C to 1 Co and 1 Si; H to 1 Co and 1 Si"}, "after": {"eV_against_the_top_on_the_structures_mesh": -0.02, "parting_C4–H5_Å": 1.96, "bonded": "C to 1 Si; C to 1 Co and 1 Si; H to 1 Co and 1 Si"}}, "at_the_top": {"bonds_to_the_slab_Å": {"C1–Si(s)": [1.92], "C4–Si(s)": [1.92], "C4–Co(s)": [2.2], "H5–Co(s)": [1.56], "H5–Si(s)": [1.86]}, "own_bonds_Å": {"C1–H2": 1.1, "C1–N3": 1.29, "N3–C4": 1.37, "C4–H6": 1.1}, "bader_charge_e": -1.4, "bader_charges_e": {"C1": 0.03, "H2": 0.07, "N3": -1.13, "C4": -0.25, "H5": -0.18, "H6": 0.07}, "work_function_eV": {"clean": 5.15, "with_it": 4.98}, "d_band_centre_of_the_bonded_atoms_when_clean_eV": -1.26, "largest_move_of_a_slab_atom_Å": 0.16, "wavenumbers_cm-1": "529i 130 216 275 371 446 555 601 684 806 939 1051 1198 1231 1502 1680 2957 3029", "structure_Å": "C1 0.00 0.00 1.77; H2 0.58 -0.66 2.43; N3 -1.18 0.35 2.15; C4 -2.05 1.13 1.43; H5 -1.14 2.38 0.88; H6 -2.57 1.87 2.06; Si(s) 0.62 0.59 0.05; Co(s) -1.30 1.75 -0.54; Si(s) -3.25 0.52 0.06; Si(s) -1.30 4.00 -0.02"}}, "run_times": ["a search for a fragment's poses with the learned potential PET-MAD (114 atoms): 627 s on 16 vCPUs (AMD EPYC).", "a search for a step's saddles with the learned potential PET-MAD (114 atoms): 1,380 s on 16 vCPUs (AMD EPYC).", "rev-vdW-DF2 search for a saddle and its ends in our DFT code, with the learned potential PET-MAD choosing the steps, 2 runs (114 atoms): 208 to 624 s each on 16 vCPUs (AMD EPYC).", "rev-vdW-DF2 relaxation of a slab in our DFT code (108 atoms): 32 s on 16 vCPUs (AMD EPYC).", "rev-vdW-DF2 single point on a slab in our DFT code, with a search for lower electronic states, 3 runs (108 to 114 atoms): 19 to 459 s each on 16 vCPUs (AMD EPYC, Intel Xeon).", "r²SCAN+rVV10 single point on a slab in our DFT code, with a search for lower electronic states, 2 runs (108 to 114 atoms): 115 to 197 s each on 16 vCPUs (AMD EPYC).", "optB88-vdW single point on a slab in our DFT code, with a search for lower electronic states, 2 runs (108 to 114 atoms): 45 to 114 s each on 16 vCPUs (AMD EPYC, Intel Xeon).", "RPBE single point on a slab in our DFT code, with a search for lower electronic states, 2 runs (108 to 114 atoms): 29 to 34 s each on 16 vCPUs (AMD EPYC).", "searches for saddles and their ends with a learned potential, and not DFT (114 atoms): 24 s on one shared H100.", "rev-vdW-DF2 force constants of an adsorbate by finite differences in our DFT code (114 atoms): 691 s on 16 vCPUs (Intel Xeon)."]}